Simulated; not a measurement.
{"material": "amorphous SiO₂/largely crystalline HfO₂ with an oxide layer of 75% Mg and 25% La", "family": "dipole layers between amorphous silica and largely crystalline hafnia", "design": {"dopant": "La", "codopant": "Mg", "share": 75}, "added_cations_1e14_per_cm2": {"La": 1.81, "Mg": 5.44}, "method": "Learned potentials made this structure. NEP89 quenched the two films, and PET-MAD relaxed them, and then, with every mass set to 25 u, melted the middle of the stack at 5000 K, held it at 3200 K for 4.5 ps, cooled it to 1400 K in 9 ps and then to 100 K, and relaxed it. r²SCAN at 500 eV (PAW, Γ point, dipole correction) then relaxed it for up to 12 steps, towards 0.12 eV/Å. Atoms tagged 0 stayed where the potentials put them, and those tagged 2 moved as one body. The undoped stacks' and crystalline oxides' values were calculated beforehand in the DFT code, with the same PAW files. A threshold shift is the vacuum step of a blank, which is the same stack with a layer of HfO₂, less this stack's.", "check_against_measurements": "This method missed its check: for six elements, differences between mean shifts were 0.32 V off, where 0.25 was allowed and predicting no change gives 0.44. That supports a large change's direction, and not its size. The other quantities are unchecked.", "limits": "There is no silicon channel, gate metal or fixed charge, and the layer was put at the interface by hand. The potentials have no explicit long-range electrostatics. PET-MAD's energies favour large dipoles more than r²SCAN's do, so it probably exaggerates differences between layers. The slab's free faces can set its gap. The melt's height is fixed by an assumed volume for each oxide, which the added thickness mostly repeats.", "note": "This is one small glass. Its step scatters from glass to glass by 0.6 to 1.2 V, depending on the layer, so only the mean of many is a prediction. A state's shares are as the DFT code divides it among the atoms, and another division would give other shares.", "zero_of_the_shifts": "The blank only adds HfO₂ to HfO₂, which should shift nothing, yet its vacuum step lies 0.26 ± 0.05 V from that of the stack with no layer, for an unknown cause. So the zero of these shifts is unsure by about that much, and those from the blank were mostly more negative than the measured ones.", "threshold_shift_of_all_cells_V": {"mean": -0.414, "standard_error": 0.083, "cells": 127, "mean_from_the_stack_with_no_layer": -0.152}, "r2SCAN": {"vacuum_step_hafnia_less_silica_eV": -0.502, "slab_gap_eV": 4.212, "highest_filled_state_shares": {"O": 0.94, "Si": 0.03, "Hf": 0.01, "Mg": 0.01, "La": 0.02}, "lowest_empty_state_shares": {"O": 0.66, "Si": 0.25, "Hf": 0.01, "Mg": 0.06, "La": 0.01}, "threshold_shift_V": -0.449, "largest_force_left_eV_per_angstrom": 4.189, "dopants": {"La": {"effective_coordination_number": 6.95, "oxygen_bond_angstrom": 2.47, "share_of_its_oxygens_on_Si": 0.6, "share_of_its_oxygens_on_Hf": 0.6}, "Mg": {"effective_coordination_number": 4.31, "oxygen_bond_angstrom": 2.034, "share_of_its_oxygens_on_Si": 0.54, "share_of_its_oxygens_on_Hf": 0.58}}, "Si_O_Si_bridges": 42, "oxygens_on_one_Si": 13, "O_O_bonds": 0}, "structure_from_the_learned_potentials": {"cell_angstrom": [10.5, 10.5, 28.0], "elements": "O O O O Si O O Si O O O Si O O Si O O Si O O O O O O O O O O Si O Si O Si O O Si O Si O O O O Si O Si O O Si O O Si Si Si O O Si O O O O O Si Si O Si Si O Si Si Si O O O O O O O O O O Hf Hf Hf Hf Hf O Hf O O Hf Hf O O O O O O O O Hf O O O Hf Hf O Hf O O Hf Hf O Hf O O Hf O O O O O O Hf O O Hf Hf Hf O O Hf Hf Hf O Hf O O O O O O O O O Mg O O Mg Mg Mg O O La La Mg O O O O Mg O", "tags": "01000010101100001000110010110110011101110110101010101000111111100011011021212121222121112212122222112212122111122221211112211211211122221111122111111111111111111", "positions_angstrom": [[1.927, 1.31, 7.534], [8.756, 5.862, 13.625], [3.949, 4.829, 5.763], [0.362, 1.265, 5.413], [1.901, 1.433, 5.901], [4.692, 8.739, 5.279], [7.628, 7.366, 9.858], [2.369, 4.428, 5.893], [7.113, 1.386, 10.564], [0.579, 6.617, 7.336], [2.54, 8.494, 10.962], [5.785, 4.521, 13.934], [9.398, 4.539, 7.114], [5.057, 4.369, 7.963], [8.849, 8.543, 5.958], [2.846, 0.21, 5.386], [3.101, 7.002, 13.127], [0.757, 1.27, 8.65], [10.086, 7.746, 5.237], [2.122, 8.178, 5.758], [9.225, 0.776, 11.967], [9.751, 3.361, 14.544], [7.41, 8.107, 5.326], [7.438, 3.297, 8.339], [5.201, 2.777, 9.841], [5.612, 6.641, 6.572], [5.049, 7.746, 9.132], [5.142, 7.186, 11.445], [5.364, 5.053, 6.532], [0.867, 5.537, 14.114], [5.513, 1.295, 10.351], [6.166, 9.104, 7.397], [8.04, 3.655, 6.862], [9.641, 3.791, 11.431], [0.136, 5.063, 9.427], [8.838, 8.345, 9.216], [9.86, 1.13, 7.846], [7.962, 0.171, 11.179], [4.751, 0.957, 11.732], [0.714, 2.527, 9.636], [2.357, 2.89, 5.339], [8.358, 9.76, 9.895], [9.877, 4.979, 14.459], [6.804, 4.389, 6.051], [0.487, 3.894, 10.579], [1.598, 4.3, 7.348], [6.914, 10.022, 12.308], [5.981, 8.136, 6.089], [9.745, 0.355, 14.48], [1.528, 5.65, 5.138], [5.416, 0.006, 12.872], [9.491, 1.085, 6.258], [6.086, 3.895, 9.084], [8.904, 10.156, 5.807], [3.611, 9.394, 7.585], [0.962, 7.053, 5.819], [4.274, 4.145, 13.562], [4.456, 9.139, 12.971], [10.343, 8.163, 9.925], [1.062, 10.444, 9.67], [6.31, 5.248, 10.041], [10.465, 0.398, 12.985], [6.053, 6.897, 10.091], [8.875, 8.168, 7.532], [4.966, 9.235, 8.476], [0.256, 5.11, 7.852], [6.01, 6.115, 14.287], [0.996, 9.144, 10.644], [3.306, 9.262, 5.985], [3.754, 7.944, 11.98], [5.149, 0.025, 9.4], [8.444, 2.309, 6.038], [2.552, 6.443, 22.8], [2.479, 3.066, 15.321], [2.547, 1.193, 22.803], [2.481, 0.02, 19.166], [6.049, 8.883, 22.859], [7.096, 5.75, 17.004], [4.296, 1.233, 20.849], [0.55, 2.688, 17.032], [9.55, 5.072, 21.328], [4.3, 2.486, 22.433], [0.801, 7.735, 22.43], [9.681, 4.113, 17.53], [7.798, 7.736, 22.43], [4.436, 2.539, 17.011], [7.679, 6.809, 15.434], [9.569, 2.648, 19.061], [7.799, 1.236, 20.848], [0.8, 2.485, 22.431], [0.752, 1.382, 18.686], [2.55, 8.883, 22.862], [5.516, 0.886, 14.219], [0.801, 3.957, 21.042], [0.796, 1.234, 20.847], [2.55, 3.634, 22.86], [9.548, 6.44, 22.801], [7.797, 6.485, 20.846], [4.193, 5.142, 17.153], [2.435, 9.279, 17.416], [6.048, 6.442, 22.8], [9.55, 3.631, 22.854], [2.745, 7.718, 18.622], [2.552, 10.322, 21.334], [9.491, 9.43, 17.01], [6.049, 1.193, 22.803], [6.049, 5.072, 21.33], [6.196, 8.305, 15.673], [5.975, 5.203, 19.214], [5.999, 4.007, 17.407], [4.34, 1.31, 18.668], [7.799, 9.208, 21.043], [6.05, 10.322, 21.333], [9.55, 8.88, 22.854], [6.05, 3.634, 22.857], [7.862, 1.517, 18.717], [4.297, 6.483, 20.844], [9.553, 0.05, 19.025], [9.251, 8.23, 15.367], [9.586, 5.523, 19.031], [2.548, 2.478, 18.723], [4.299, 3.956, 21.043], [4.299, 7.734, 22.43], [0.504, 8.109, 17.539], [2.557, 5.257, 19.269], [7.8, 2.486, 22.431], [6.249, 9.29, 17.456], [2.576, 3.765, 17.153], [4.3, 9.206, 21.044], [9.357, 5.474, 15.948], [0.972, 6.52, 18.723], [4.296, 6.381, 18.78], [9.551, 10.321, 21.331], [0.803, 9.208, 21.044], [2.55, 5.071, 21.33], [7.799, 3.958, 21.042], [6.164, 0.071, 19.154], [7.802, 0.305, 16.942], [4.32, 10.214, 17.307], [0.872, 0.08, 17.008], [7.935, 3.031, 17.106], [9.55, 1.189, 22.803], [0.798, 6.482, 20.846], [6.087, 2.546, 18.872], [4.548, 7.696, 14.677], [1.224, 1.311, 13.21], [6.039, 3.619, 15.325], [4.288, 2.473, 14.875], [8.213, 4.755, 12.024], [2.516, 4.854, 13.028], [6.895, 3.804, 13.001], [5.65, 7.808, 18.582], [0.942, 7.837, 14.403], [7.809, 1.939, 14.75], [0.814, 2.104, 14.971], [1.054, 5.181, 17.248], [8.087, 8.278, 17.817], [0.484, 9.418, 12.247], [2.811, 8.361, 15.633], [7.488, 6.646, 18.824], [1.782, 4.309, 11.39]]}, "structure_after_r2SCAN": {"cell_angstrom": [10.5, 10.5, 28.0], "elements": "O O O O Si O O Si O O O Si O O Si O O Si O O O O O O O O O O Si O Si O Si O O Si O Si O O O O Si O Si O O Si O O Si Si Si O O Si O O O O O Si Si O Si Si O Si Si Si O O O O O O O O O O Hf Hf Hf Hf Hf O Hf O O Hf Hf O O O O O O O O Hf O O O Hf Hf O Hf O O Hf Hf O Hf O O Hf O O O O O O Hf O O Hf Hf Hf O O Hf Hf Hf O Hf O O O O O O O O O Mg O O Mg Mg Mg O O La La Mg O O O O Mg O", "tags": "01000010101100001000110010110110011101110110101010101000111111100011011021212121222121112212122222112212122111122221211112211211211122221111122111111111111111111", "positions_angstrom": [[1.927, 1.31, 7.534], [8.869, 5.908, 12.799], [3.949, 4.829, 5.763], [0.362, 1.265, 5.413], [1.901, 1.433, 5.901], [4.692, 8.739, 5.279], [7.741, 7.283, 9.81], [2.369, 4.428, 5.893], [7.149, 1.311, 10.467], [0.579, 6.617, 7.336], [2.582, 8.365, 10.744], [6.166, 4.346, 13.192], [9.398, 4.539, 7.114], [5.057, 4.369, 7.963], [8.849, 8.543, 5.958], [2.846, 0.21, 5.386], [3.286, 6.734, 12.864], [0.757, 1.27, 8.65], [10.086, 7.746, 5.237], [2.122, 8.178, 5.758], [9.166, 0.63, 11.945], [9.862, 3.271, 14.066], [7.41, 8.107, 5.326], [7.438, 3.297, 8.339], [5.21, 2.722, 9.771], [5.612, 6.641, 6.572], [5.124, 7.71, 9.049], [5.245, 7.158, 11.33], [5.364, 5.053, 6.532], [1.106, 5.15, 13.234], [5.532, 1.27, 10.34], [6.166, 9.104, 7.397], [8.04, 3.655, 6.862], [10.141, 3.997, 11.795], [0.011, 4.958, 9.424], [8.918, 8.291, 9.171], [9.86, 1.13, 7.846], [7.962, 0.048, 11.042], [4.786, 0.981, 11.723], [0.577, 2.468, 9.671], [2.357, 2.89, 5.339], [8.436, 9.712, 9.759], [10.033, 4.732, 13.285], [6.804, 4.389, 6.051], [0.753, 3.874, 10.529], [1.598, 4.3, 7.348], [6.867, 9.78, 12.015], [5.981, 8.136, 6.089], [10.004, 0.272, 14.313], [1.528, 5.65, 5.138], [5.439, -0.183, 12.702], [9.491, 1.085, 6.258], [6.071, 3.862, 9.067], [8.904, 10.156, 5.807], [3.611, 9.394, 7.585], [0.962, 7.053, 5.819], [4.713, 3.9, 12.716], [4.368, 9.076, 12.706], [10.428, 8.066, 9.786], [1.089, 10.393, 9.558], [6.445, 5.223, 9.955], [10.567, 0.228, 12.77], [6.14, 6.891, 10.018], [8.875, 8.168, 7.532], [4.966, 9.235, 8.476], [0.256, 5.11, 7.852], [6.32, 5.906, 13.636], [1.064, 9.064, 10.504], [3.306, 9.262, 5.985], [3.773, 7.819, 11.791], [5.129, -0.002, 9.411], [8.444, 2.309, 6.038], [2.846, 6.344, 21.942], [2.804, 3.279, 14.448], [2.842, 1.095, 21.944], [2.821, 0.018, 18.404], [6.344, 8.784, 22.0], [7.625, 5.593, 16.209], [4.591, 1.134, 19.99], [0.948, 2.859, 16.28], [9.845, 4.973, 20.47], [4.594, 2.388, 21.574], [1.095, 7.636, 21.572], [9.887, 4.158, 16.484], [8.093, 7.637, 21.572], [4.659, 2.631, 16.287], [8.065, 6.77, 14.605], [9.859, 2.621, 18.171], [8.093, 1.137, 19.989], [1.094, 2.386, 21.573], [1.045, 1.425, 17.88], [2.845, 8.785, 22.004], [5.722, 0.654, 14.035], [1.096, 3.858, 20.184], [1.09, 1.136, 19.988], [2.844, 3.536, 22.002], [9.843, 6.341, 21.942], [8.091, 6.386, 19.987], [4.54, 5.261, 16.248], [2.765, 9.255, 16.76], [6.342, 6.343, 21.942], [9.844, 3.532, 21.995], [2.954, 7.748, 18.109], [2.846, 10.223, 20.475], [9.818, 9.534, 16.024], [6.344, 1.094, 21.944], [6.344, 4.973, 20.471], [6.496, 8.214, 14.814], [6.221, 5.196, 18.36], [6.313, 3.99, 16.65], [4.633, 1.284, 17.87], [8.094, 9.11, 20.184], [6.344, 10.223, 20.474], [9.845, 8.781, 21.995], [6.345, 3.535, 21.999], [8.168, 1.48, 17.914], [4.592, 6.384, 19.985], [9.848, 0.016, 18.152], [9.569, 8.192, 14.504], [9.928, 5.451, 18.095], [2.839, 2.47, 17.95], [4.594, 3.858, 20.185], [4.594, 7.635, 21.572], [0.787, 8.127, 16.698], [2.828, 5.168, 18.352], [8.094, 2.388, 21.573], [6.556, 9.294, 16.553], [2.888, 3.852, 16.418], [4.594, 9.108, 20.185], [9.77, 5.5, 14.89], [1.25, 6.525, 17.89], [4.556, 6.436, 17.929], [9.846, 10.223, 20.472], [1.098, 9.109, 20.186], [2.844, 4.972, 20.472], [8.094, 3.859, 20.183], [6.452, 0.006, 18.316], [8.057, 0.299, 16.124], [4.597, 10.238, 16.505], [1.271, 0.125, 16.254], [8.191, 2.976, 16.348], [9.844, 1.091, 21.945], [1.093, 6.384, 19.988], [6.375, 2.511, 18.087], [4.832, 7.178, 14.284], [1.246, 1.264, 12.679], [6.343, 3.47, 14.593], [4.582, 2.407, 14.228], [8.387, 4.868, 11.226], [2.871, 4.469, 12.668], [7.304, 3.661, 12.272], [5.94, 7.78, 17.655], [1.284, 7.049, 14.464], [8.044, 1.817, 14.124], [1.125, 2.247, 14.341], [1.468, 5.431, 16.22], [8.381, 8.265, 16.838], [0.527, 9.296, 12.049], [3.36, 7.966, 15.34], [7.81, 6.661, 17.945], [2.225, 4.23, 10.892]]}, "run_times": ["melt and quench of 2 cells with the learned potential PET-MAD, 64 runs (161 atoms): 1,964 to 5,217 s each on 4 vCPUs (AMD EPYC, Intel Xeon).", "r²SCAN relaxation, 127 runs (161 atoms): 102 to 968 s each on 16 vCPUs (AMD EPYC, Intel Xeon).", "HSE06 single point, 4 runs (161 atoms): 380 to 702 s each on 16 vCPUs (AMD EPYC, Intel Xeon)."]}